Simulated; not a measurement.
{"formula": "Mn3B4", "space_group": "Immm", "property": "magnetic ground state among collinear orders", "method": {"name": "r²SCAN", "program": "dft", "known_error": "On metals of V to Ni other than oxides and halides in our tests, it told rightly whether a magnet has a net moment or is an antiferromagnet in 82 of 96, made strong magnets' net moments 14% too large on average, and gave moments to 13 of 22 that have no magnetic order."}, "notes": ["The moments are spins alone, and a site's is that within a sphere whose radius is about 0.4 of its atom's shortest bond.", "A label such as Mn1 counts that element's sites, in the structure's order.", "The polarisation is averaged over about 0.1 eV.", "Moments that are too large can reverse the polarisation's sign, as they do in iron.", "In our tests r²SCAN made most magnetic metals' net moments too large, a few by over half. A weak moment can be several times too large, and even a large one may not be real."], "caution": "Some of these results are doubtful; see the notes after them.", "structure": {"cell": {"a": 2.943, "b": 3.002, "c": 12.874}, "sites": [["Mn", "2a", 0, 0, 0], ["Mn", "4j", 0.5, 0, 0.1873], ["B", "4i", 0, 0, 0.4334], ["B", "4j", 0.5, 0, 0.3585]], "relaxed_in": "r²SCAN", "starting_structure": "a measured one from the Crystallography Open Database"}, "values": {"magnetic_order": "ferromagnetic", "kind_of_order_is_decided_in_this_method": true, "net_moment_μB_per_formula_unit": 7.03, "magnetisation_T": 1.44, "site_moments_μB": {"Mn1": 2.45, "Mn2": 2.34, "B1": -0.04, "B2": -0.09}, "spin_polarisation_at_fermi_level_percent": 14, "list_of_orders": [{"order": "parallel spins", "energy_meV_per_magnetic_atom": 0}, {"order": "spins opposed in none of the Mn2–Mn2 pairs at 2.65 Å and half of the Mn1–Mn2 pairs at 2.83 Å", "energy_meV_per_magnetic_atom": 38}, {"order": "spins opposed in none of the Mn2–Mn2 pairs at 2.65 Å and all of the Mn1–Mn2 pairs at 2.83 Å", "energy_meV_per_magnetic_atom": 49}, {"order": "spins opposed in all of the Mn2–Mn2 pairs at 2.65 Å and all of the Mn1–Mn2 pairs at 2.83 Å", "energy_meV_per_magnetic_atom": 144}]}, "measured": ["The measured magnetic order is antiferromagnetic, collinear, by neutron diffraction (Neov and Legrand, Physica Status Solidi (b), 1972).", "The measured ordered moment of its Mn atoms is 2.92 μB, the larger of two Mn sites' saturated moments, by neutron diffraction (Neov and Legrand, Physica Status Solidi (b), 1972).", "A real order can be non-collinear, or repeat over a longer distance than any of the few arrangements that are calculated.", "An ordered moment that is measured by neutrons includes the orbital part, and in an antiferromagnet is lowered by zero-point fluctuations of the spins, while a calculated one is the spin within a sphere."], "ground_state": {"method": "r²SCAN", "program": "dft", "energy_above_hull_meV_per_atom": 20}, "notes_on_the_results": {"notes": ["By their coarse meshes of k-points, the list's energies can be several meV off.", "This is the lowest state found from 19 collinear starts. The list's distances and energies, per Mn, are from rougher runs with fewer k-points, on the structure relaxed from parallel spins. With the two compared states relaxed and with the full k-points, the best other state lies 34 meV per Mn higher. The list leaves out further states, from +71 up."]}}